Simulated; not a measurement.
{"reaction": "Sn(nPr)4 → Sn(nPr)3 + nPr", "what": "Loss of nPr from tetrapropyltin as a radical, in the gas", "ligands": {"nPr": "propyl"}, "about": "Each species is calculated as one uncharged molecule in vacuum, in its lowest form found, whatever its form in a real solid, liquid or vapour. Molecules are chosen to fill series, and some have never been made.", "series": ["Loss of nPr from M(nPr)4 as a radical, in the gas", "Loss of X from SnX4 as a radical, in the gas", "Loss of nPr from Sn(nPr)Z3 as a radical, in the gas"], "method": {"program": "The DFT code, in Gaussian basis sets, with all electrons and scalar relativity (X2C).", "structures": "Shapes, conformers and spins were searched with the learned potential OrbMol-v2. The lowest few of each spin were then relaxed in PBE0-D3(BJ), which also gave the harmonic vibrations. That used x2c-TZVPPall on C and H, and the energies' basis on other atoms.", "energies": "Single points on those structures, each with a search for lower electronic states, in x2c-TZVPPall (quadruple zeta from K on) with added diffuse functions, and with no counterpoise correction. Open shells are unrestricted, and so is a singlet where that lowers it. Each species has the spin that is lowest in ωB97M-V, which is the main method. ωB97M(2) is a double hybrid.", "CCSD(T)": "On restricted Hartree–Fock orbitals, in x2c-TZVPPall, plus MP2's change on going to x2c-QZVPPall with added diffuse functions. Hf to Hg instead have cc-pwCVTZ-PP and cc-pwCVQZ-PP, with core potentials. The valence is correlated, with any shells just under it, and the rest is frozen. It isn't extrapolated to a complete basis.", "thermal_terms": "An ideal gas at 1 bar, of rigid rotors with PBE0-D3(BJ)'s unscaled harmonic vibrations. The entropy of modes under about 100 cm⁻¹ is damped by Grimme's formula. Only one conformer counts, so entropies and free energies of floppy molecules are rough. All the methods share these terms, and the spin–orbit shift.", "charges_and_bond_orders": "Intrinsic charges and spin populations come from the DFT code's own form of intrinsic atomic orbitals, and bond orders are Wiberg–Mayer indices in similar orbitals.", "spin_orbit_coupling": "Its shift is that of self-consistent two-component PBE0, in a triple-zeta basis with spin–orbit core potentials on heavy atoms. A light degenerate radical has its first-order lowering instead, and a free F, Cl or Br atom has its hydride's shift plus that lowering (an atom's from the DFT code's built-in PBE atom)."}, "check_against_measurements": "On 36 measured main-group bond enthalpies (nearly all to H, halogens or alkyls, and none of them to Ga or In), ωB97M-V is off by a mean of 10 kJ/mol (3.1%), and passes the marks that were set beforehand. Its changes between like molecules are 18% off, and 40 of the 40 clear ones have the right sign. The other methods' mean errors are PBE0-D3(BJ) 4.7% on 39, r²SCAN-D4 5.4% on 39, ωB97M(2) 3.3%, CCSD(T) 3.3% on 38. Cases that the two ωB97M functionals were probably fitted to don't count for those.", "check_of_the_search": "Of 139 random reactions that were searched again, with 2.5 times the effort and other random starts, 0 of 263 species and 2 of 32 saddles came out over 4 kJ/mol lower. The largest fall in a barrier was 41 kJ/mol (13%). The reaction enthalpies moved by a mean of 0.1 kJ/mol (0.04%). That leaves out 1 whose repeat hadn't ended.", "products_less_reactants": {"enthalpy_at_298_K_kJ_per_mol": {"ωB97M-V": 283.1, "PBE0-D3(BJ)": 268.5, "r²SCAN-D4": 246.9, "ωB97M(2)": 286.0, "CCSD(T)": 284.5}, "agreement": "The 5 values agree on its sign. They span 39 kJ/mol, or 14% of ωB97M-V's.", "its_parts_kJ_per_mol": {"ωB97M-V electronic energy": 297.2, "spin–orbit shift": -0.3, "PBE0-D3(BJ) zero-point energy": -17.6, "heating to 298 K": 3.8}, "PBE0-D3(BJ)_entropy_at_298_K_J_per_mol_K": 231, "ωB97M-V_Gibbs_energy_at_1_bar_kJ_per_mol": {"298 K": 214, "500 K": 166, "700 K": 119}, "D3(BJ)_dispersion's_part_of_PBE0's_value_kJ_per_mol": 27.5}, "the_broken_bond_in_PBE0-D3(BJ)": {"ligand": "nPr", "distances_Å": {"Sn–C": 2.169}, "bond_order": 0.86, "relaxed_force_constant_N_per_m": 196, "ligand's_intrinsic_charge_e": -0.26, "ligand's_Bader_charge_e": -0.38, "electronic_energy_to_part_the_unrelaxed_fragments_kJ_per_mol": 316, "their_relaxation_afterwards_kJ_per_mol": {"the rest": -1, "the ligand": -33}}, "ceilings_on_the_rate": {"method": "A rough ceiling, as no path was searched: the equilibrium constant, times the rate at which the two products would rejoin if every collision of hard spheres 5 Å across did so, and at most kT/h. A barrier to rejoining, a change of spin or the need to line up makes the real rate lower, perhaps by powers of ten. It's the forward rate alone, in the high-pressure limit, so a small molecule at a reactor's pressure can be far slower, and a surface far faster. The rates aren't checked against measurements, and an error of 10 kJ/mol changes one 8-fold at 300 °C. The methods share their entropies, whose error can be tenfold too, and isn't in the spread.", "200 °C": {"log10_of_the_rate_per_s": {"ωB97M-V": -9.3, "PBE0-D3(BJ)": -7.7, "r²SCAN-D4": -5.3, "ωB97M(2)": -9.6, "CCSD(T)": -9.4}, "spread_across_methods_in_powers_of_ten": 4.3, "in_ωB97M-V": {"set_by": "the products' parting", "ΔH_kJ_per_mol": 283, "log10_of_the_prefactor_of_exp(−ΔH/RT)_per_s": 21.9}}, "300 °C": {"log10_of_the_rate_per_s": {"ωB97M-V": -3.8, "PBE0-D3(BJ)": -2.5, "r²SCAN-D4": -0.5, "ωB97M(2)": -4.1, "CCSD(T)": -4.0}, "spread_across_methods_in_powers_of_ten": 3.6, "in_ωB97M-V": {"set_by": "the products' parting", "ΔH_kJ_per_mol": 282, "log10_of_the_prefactor_of_exp(−ΔH/RT)_per_s": 21.9}}, "400 °C": {"log10_of_the_rate_per_s": {"ωB97M-V": 0.0, "PBE0-D3(BJ)": 1.1, "r²SCAN-D4": 2.8, "ωB97M(2)": -0.2, "CCSD(T)": -0.1}, "spread_across_methods_in_powers_of_ten": 3.0, "in_ωB97M-V": {"set_by": "the products' parting", "ΔH_kJ_per_mol": 281, "log10_of_the_prefactor_of_exp(−ΔH/RT)_per_s": 21.8}}}, "species": [{"species": "Sn(nPr)4", "name": "tetrapropyltin", "formula": "C12H28Sn", "spin": "singlet", "starts_relaxed": {"by the learned potential": 88, "by DFT, until clearly higher": 2}, "in_PBE0-D3(BJ)": {"bonds_to_the_centre": [{"ligand": "nPr", "count": 4, "distances_Å": {"Sn–C": 2.169}, "bond_order": 0.86, "relaxed_force_constant_N_per_m": 196, "ligand's_intrinsic_charge_e": -0.26}], "angles_degrees": {"C–Sn–C": [108, 110]}, "centre's_charge_e": {"intrinsic": 1.04, "Bader": 1.53}, "dipole_moment_D": 0.0, "highest_filled_level_eV": -6.94, "orbital_gap_eV": 6.72, "zero_point_energy_kJ_per_mol": 982.7, "entropy_at_298_K_J_per_mol_K": 595, "strongest_harmonic_infrared_bands_[cm⁻¹,km/mol]": [[3021, 166], [3039, 139], [3096, 99], [3104, 198], [3118, 144]], "atoms_Å": "Sn 0.000 0.000 0.000; C 1.374 1.394 -2.923; C 1.858 0.015 -2.509; C 0.776 -0.829 -1.848; H 1.037 1.976 -2.060; H 2.162 1.966 -3.416; H 0.531 1.322 -3.615; H 2.244 -0.505 -3.393; H 2.710 0.120 -1.830; H -0.068 -0.968 -2.530; H 1.155 -1.827 -1.612; C -1.402 -0.210 3.219; C -1.838 -1.243 2.194; C -0.732 -1.633 1.224; H -2.206 0.030 3.917; H -0.552 -0.572 3.803; H -1.093 0.724 2.740; H -2.198 -2.134 2.721; H -2.699 -0.859 1.638; H 0.122 -2.049 1.767; H -1.075 -2.411 0.537; C 3.184 -0.880 1.211; C 2.423 0.201 1.958; C 1.565 1.072 1.050; H 3.809 -1.471 1.883; H 3.834 -0.445 0.448; H 2.504 -1.570 0.703; H 1.794 -0.263 2.725; H 3.140 0.827 2.502; H 1.076 1.864 1.622; H 2.189 1.569 0.300; C -3.158 -0.303 -1.519; C -2.441 1.030 -1.649; C -1.610 1.389 -0.424; H -3.765 -0.522 -2.400; H -2.450 -1.128 -1.395; H -3.819 -0.309 -0.649; H -1.800 1.010 -2.536; H -3.183 1.814 -1.836; H -2.247 1.446 0.464; H -1.152 2.374 -0.543"}}, {"species": "Sn(nPr)3", "name": "tripropyltin", "formula": "C9H21Sn", "spin": "doublet", "⟨S²⟩_in_ωB97M-V": 0.752, "starts_relaxed": {"by the learned potential": 56, "by DFT, until clearly higher": 2}, "in_PBE0-D3(BJ)": {"bonds_to_the_centre": [{"ligand": "nPr", "count": 3, "distances_Å": {"Sn–C": 2.182}, "bond_order": 0.88, "relaxed_force_constant_N_per_m": 180, "ligand's_intrinsic_charge_e": -0.26}], "angles_degrees": {"C–Sn–C": [106, 108]}, "centre's_charge_e": {"intrinsic": 0.75, "Bader": 1.08}, "centre's_intrinsic_spin_population": 0.8, "dipole_moment_D": 0.57, "highest_filled_level_eV": -5.14, "orbital_gap_eV": 2.81, "zero_point_energy_kJ_per_mol": 733.4, "entropy_at_298_K_J_per_mol_K": 539, "strongest_harmonic_infrared_bands_[cm⁻¹,km/mol]": [[3038, 100], [3056, 61], [3102, 91], [3113, 116], [3118, 77]], "atoms_Å": "Sn 0.000 0.000 0.000; C 0.785 -0.398 4.416; C 0.254 -0.634 3.009; C 0.770 0.388 2.005; H 1.876 -0.450 4.433; H 0.401 -1.139 5.122; H 0.496 0.592 4.779; H -0.841 -0.614 3.031; H 0.526 -1.646 2.688; H 0.481 1.400 2.297; H 1.863 0.370 1.959; C 3.176 -1.321 -0.876; C 2.193 -2.227 -0.156; C 0.746 -1.981 -0.554; H 2.984 -0.268 -0.650; H 3.094 -1.439 -1.960; H 4.207 -1.539 -0.592; H 2.309 -2.101 0.925; H 2.455 -3.272 -0.362; H 0.072 -2.685 -0.056; H 0.609 -2.115 -1.630; C -4.300 0.874 1.119; C -2.801 1.038 0.919; C -2.167 -0.146 0.205; H -4.519 -0.016 1.714; H -4.735 1.735 1.632; H -4.811 0.761 0.160; H -2.609 1.955 0.353; H -2.322 1.185 1.893; H -2.347 -1.074 0.760; H -2.603 -0.283 -0.787"}}, {"species": "nPr", "name": "propyl radical", "formula": "C3H7", "smiles": "[CH2]CC", "spin": "doublet", "⟨S²⟩_in_ωB97M-V": 0.753}], "run_times": ["search over shapes, conformers and spins, with the learned potential OrbMol-v2, 3 runs (10 to 41 atoms): 22 to 1,353 s each on 4 vCPUs (AMD EPYC).", "PBE0-D3(BJ) relaxations and vibrations, in the DFT code, 2 runs (31 to 41 atoms): 558 to 585 s each on 16 vCPUs (AMD EPYC).", "single points in four functionals, with PBE0's charges and bond orders, in the DFT code, 2 runs (31 to 41 atoms): 146 to 395 s each on 16 vCPUs (AMD EPYC).", "PBE0-D3(BJ) relaxations and vibrations, in the DFT code (10 atoms): 15 s on 4 vCPUs (AMD EPYC).", "single points in four functionals, with PBE0's charges and bond orders, in the DFT code (10 atoms): 35 s on 4 vCPUs (AMD EPYC).", "PBE0 single points without and with spin–orbit coupling, in the DFT code (41 atoms): 34 s on 16 vCPUs (AMD EPYC).", "CCSD(T) in a triple-zeta basis, and MP2 in a quadruple-zeta one, in the DFT code, 2 runs (31 to 41 atoms): 78 to 97 s each on one H200.", "PBE0 single points without and with spin–orbit coupling, in the DFT code (31 atoms): 143 s on 8 vCPUs (AMD EPYC).", "PBE0 single points without and with spin–orbit coupling, in the DFT code (10 atoms): 13 s on 4 vCPUs (AMD EPYC).", "CCSD(T) in a triple-zeta basis, and MP2 in a quadruple-zeta one, in the DFT code (10 atoms): 22 s on 8 vCPUs (AMD EPYC).", "PBE0-D3(BJ) single points of the two unrelaxed fragments, in the DFT code (31 atoms): 21 s on 16 vCPUs (AMD EPYC)."]}